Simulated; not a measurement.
{"formula": "V4W2Al3", "space_group": "P-1", "property": "Bader charges", "method": {"name": "r²SCAN, with Bader's analysis of the density", "program": "our DFT code", "known_error": "In our tests on over 100 crystals, our DFT code's and VASP's mean charges of an element differed by 0.01 e in the median, and by about 0.3 e at most, in perchlorates, where our DFT code's match a calculation with all the electrons."}, "notes": ["Sites are numbered by element in the order of the structure's list, and are given only where an element's atoms differ by 0.05 e or more.", "A Bader charge is not an oxidation state: in a salt it's usually smaller, and in an alloy it also counts how the atoms share the space.", "Our own script averages the atoms' charges, and gives any maximum of the density on a bond between two like atoms of a non-metal or metalloid to those atoms.", "Electrons between the atoms, as in an electride, count as an atom's unless the density has a maximum there.", "The values leave out spin–orbit coupling."], "structure": {"cell": {"a": 2.642, "b": 6.754, "c": 7.459, "alpha": 100.59, "beta": 91.08, "gamma": 95.53}, "sites": [["V", "2i", 0.3873, 0.9953, 0.667], ["V", "2i", 0.4618, 0.3386, 0.2228], ["W", "2i", 0.2422, 0.6683, 0.1123], ["Al", "1a", 0, 0, 0], ["Al", "2i", 0.0819, 0.3159, 0.5509]], "relaxed_in": "r²SCAN", "starting_structure": "a calculated one from the Alexandria database"}, "values": {"mean_charges_e": {"V": 0.34, "W": -1.18, "Al": 0.33}, "charges_of_unlike_sites_e": {"V1": 0.26, "V2": 0.42, "Al1": 0.62, "Al2": 0.19}, "mean_basin_volumes_Å3": {"V": 12.7, "W": 20.7, "Al": 12.7}}, "ground_state": {"method": "r²SCAN", "program": "our DFT code", "energy_above_hull_meV_per_atom": 104, "magnetic_order": "none"}, "run_times": {"this_property": ["Our DFT code, r²SCAN single point with Bader charges (9 atoms, 720 k-points): 23 s on 16 vCPUs (AMD EPYC)."]}}